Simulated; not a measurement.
{"formula": "Rb2S5", "space_group": "P2_12_12_1", "property": "dielectric response", "method": {"name": "r²SCAN perturbation theory for the field, and r²SCAN+rVV10 finite displacements for the vibrations, at 0 K", "program": "dft", "known_error": "In our tests against measurements, in r²SCAN, electronic permittivities of main-group and closed-shell compounds were typically 4% too high (65 crystals), and static ones under 20 were 4% off (85, mostly measured at room temperature)."}, "notes": ["The indices and the reflectance, at normal incidence, hold well below the gap and above the vibrations, and the polarisability is by Clausius and Mossotti's relation. A single permittivity is a mean over directions, and the single index and the reflectance follow from the mean electronic permittivity. The principal indices are listed lowest first, and the birefringence is their spread.", "Tensors have x along a and y in the plane of a and b, and a Born tensor is that of the atom at its site's listed position, with a row for each direction of the field. An element's sites are numbered in the structure's order.", "The listed frequencies are harmonic, at Γ and transverse, with each degenerate set given once. Stability away from Γ wasn't calculated.", "The static permittivity is for a cell that keeps its shape, so it leaves out any part from a piezoelectric strain.", "The remaining notes are on the crystal's structure and ground state.", "The gap in r²SCAN+rVV10 is typically 20 to 30% too narrow, by our tests."], "caution": "The crystal's structure or ground state is in some doubt; see the notes after the results.", "values": {"static_permittivity": 6.23, "electronic_permittivity": 3.94, "ionic_permittivity": 2.29, "refractive_index": 1.98, "principal_refractive_indices": [1.928, 1.954, 2.067], "birefringence": 0.139, "reflectance_below_the_gap": 0.109, "electronic_polarisability_Å3_per_formula_unit": 23.0, "static_permittivity_tensor": [[6.55, 0, 0], [0, 6.21, 0], [0, 0, 5.93]], "electronic_permittivity_tensor": [[4.27, 0, 0], [0, 3.72, 0], [0, 0, 3.82]], "born_charges_e": [{"site": "Rb1", "mean": 1.26, "tensor": [[1.17, -0.11, -0.04], [-0.13, 1.29, 0.17], [0.11, 0.01, 1.34]]}, {"site": "Rb2", "mean": 1.2, "tensor": [[1.24, -0.06, -0.05], [0.01, 1.18, -0.16], [-0.02, -0.04, 1.17]]}, {"site": "S1", "mean": -1.06, "tensor": [[-1.46, -0.2, 0.06], [0.52, -0.78, -0.04], [0, -0.02, -0.95]]}, {"site": "S2", "mean": -0.01, "tensor": [[-0.29, 0.35, 0.15], [0.4, 0.55, -0.16], [0.11, -0.12, -0.28]]}, {"site": "S3", "mean": -0.06, "tensor": [[-0.05, -0.49, -0.49], [0.15, -0.73, -0.18], [-0.61, 0.03, 0.61]]}, {"site": "S4", "mean": -1.16, "tensor": [[-1.18, -0.21, 0.42], [0.25, -0.76, -0.44], [0.37, 0.17, -1.55]]}, {"site": "S5", "mean": -0.17, "tensor": [[0.57, -0.3, -0.13], [0.12, -0.74, -0.21], [0.11, 0.26, -0.34]]}], "infrared_active_frequencies_cm-1": [23, 41, 41, 48, 48, 50, 53, 53, 55, 56, 63, 63, 66, 69, 69, 71, 74, 75, 76, 76, 82, 83, 88, 93, 106, 113, 115, 123, 123, 124, 125, 132, 133, 140, 142, 143, 149, 149, 154, 176, 177, 181, 253, 254, 256, 268, 272, 272, 376, 376, 377, 414, 414, 415, 488, 488, 491, 500, 504, 505], "permittivity_that_each_adds": [0.0, 0.22, 0.0, 0.09, 0.0, 0.06, 0.03, 0.0, 0.03, 0.02, 0.11, 0.03, 0.08, 0.03, 0.07, 0.02, 0.07, 0.03, 0.0, 0.02, 0.18, 0.18, 0.02, 0.02, 0.02, 0.06, 0.14, 0.2, 0.01, 0.0, 0.04, 0.03, 0.15, 0.08, 0.01, 0.0, 0.05, 0.04, 0.0, 0.01, 0.03, 0.0, 0.0, 0.03, 0.0, 0.0, 0.01, 0.01, 0.0, 0.02, 0.0, 0.0, 0.0, 0.0, 0.04, 0.01, 0.0, 0.02, 0.0, 0.0], "other_optical_frequencies_cm-1": [24, 34, 50, 58, 61, 65, 73, 77, 85, 106, 123, 126, 142, 147, 178, 251, 268, 378, 414, 489, 505], "highest_polar_longitudinal_frequency_cm-1": 505}, "structure": {"cell": {"a": 6.551, "b": 6.833, "c": 17.374}, "sites": [["Rb", "4a", 0.0783, 0.2532, 0.1607], ["Rb", "4a", 0.1108, 0.4192, 0.5152], ["S", "4a", 0.05, 0.7567, 0.1574], ["S", "4a", 0.0585, 0.6121, 0.8042], ["S", "4a", 0.0711, 0.3705, 0.8771], ["S", "4a", 0.088, 0.9212, 0.5233], ["S", "4a", 0.25, 0.8285, 0.8486]], "relaxed_in": "r²SCAN+rVV10", "starting_structure": "a measured one from the Crystallography Open Database"}, "ground_state": {"method": "r²SCAN+rVV10", "program": "dft", "energy_above_hull_meV_per_atom": 0, "magnetic_order": "none"}, "notes_on_the_results": {"notes": ["Of the 2.29 that the ions add to the mean permittivity, 0.22 comes from the vibration at 41 cm⁻¹ (kinetic energy 66% S and 34% Rb) and 0.20 from that at 123 cm⁻¹ (73% S and 27% Rb). The polar vibrations' mean frequency, weighted by what each adds and taken over inverse squares, is 73 cm⁻¹.", "The lowest optical vibration's kinetic energy is 65% Rb and 35% S, and the highest one's 100% S.", "The remaining notes are on the crystal's structure and ground state.", "Learned potentials relaxed some other structures of this formula and put them higher, and DFT didn't calculate them, so one may still be lower."]}, "run_times": {"this_property": ["r²SCAN+rVV10 finite-difference Γ-point phonons with their ground state (28 atoms, 18 k-points): 3.1 min on 16 vCPUs (AMD EPYC).", "r²SCAN DFPT permittivity and Born charges with their ground state (28 atoms, 18 k-points, further k-points of its own for the field's response): 46 s on 16 vCPUs (AMD EPYC).", "Together these used 61 vCPU-minutes."]}}